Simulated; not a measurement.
{"material": "amorphous Dy₀.₆Si₀.₄O₁.₇ on SiGe₃", "family": "amorphous insulators on silicon, germanium and other cubic channels", "design": {"channel": "SiGe3", "host": "Dy", "guest": "Si", "share": 0.4, "nitrogen": 0}, "what": "one cell of amorphous Dy₀.₆Si₀.₄O₁.₇", "formula": "Dy24O68Si16", "method": "Quenched from the melt with the learned potential PET-MAD, which also gave the vibrations, and relaxed with its cell in r²SCAN (our DFT code). The gap with vibrations is from one snapshot, so its difference from the gap at rest is noisy. A gap is at Γ. It passes over one filled level for every 20 anions, and up to as many empty ones that are spread over fewer than ten atoms. The optical permittivity is from r²SCAN in VASP.", "check_against_measurements": {"summary": "This method failed its check, against internal photoemission from one group on 12 channels and photoemission from seven groups on silicon. Between channels, a change in the insulator's conduction edge over the channel's valence edge was 0.68 eV off (root mean square), where 0.5 was allowed and predicting no change gives 0.70. A change of insulator was 0.69 eV off for electrons, against 0.64, and 0.87 for holes, against 0.92. Without silica, both were about twice as far off as predicting no change. Against internal photoemission, the conduction edges of insulators other than silica lay 0.5 eV too low on silicon, on average, and 0.5 eV too high on germanium. Barriers for holes were 0.7 eV too high on average, and Al₂O₃'s and HfO₂'s on silicon 0.9 to 2.3 eV too high. Nine of the alloy channels weren't compared, SiGe among them. The channel's gap, which the barrier for electrons subtracts, is unchecked, as are the density, the permittivity and the bonds.", "properties": {}}, "known_limit": "Where our DFT code holds a lanthanide's 4f shell in the core, it uses pslibrary's PAW files with an added f projector. That projector was set by agreement with VASP, so a repeat in VASP isn't wholly independent.", "caveats": ["The learned potential treated Dy as Y. DFT has Dy with its 4f shell in the core, so the edges leave out any 4f levels.", "By our own rule, a cell is partly crystallised if its cations' strongest Bragg peak is over half a perfect crystal's. Glassy ones have 0.15 to 0.4 of it, and some lie between.", "The hybrid's gaps of these glasses can miss those of real films by about 2 eV either way. Silica's is 9.9 eV against a measured 8.9 (Afanas'ev and Stesmans, 2000)."], "quench_ps": 13.8, "partly_crystallised": false, "density_g_cm3": 5.997, "optical_permittivity_zz": 3.141, "gap_ev": {"r2scan": 4.471, "hse06": 5.512, "dielectric_dependent_pbe0": 6.899, "dielectric_dependent_pbe0_with_vibrations": 6.857}, "cations": {"Dy": {"anions_around": 6.458, "median_bond_angstrom": 2.317}, "Si": {"anions_around": 4.0, "median_bond_angstrom": 1.634}}, "largest_force_left_ev_angstrom": 0.041, "structure_from_learned_potential": {"lattice_angstrom": [[11.526, 0.0, 0.0], [0.0, 11.526, 0.0], [0.0, 0.0, 11.526]], "sites_fractional": [["O", 0.1313, 0.6117, 0.9303], ["O", 0.1956, 0.4559, 0.0917], ["Dy", 0.891, 0.0916, 0.5811], ["O", 0.0492, 0.2558, 0.9637], ["O", 0.4114, 0.7845, 0.8442], ["O", 0.3294, 0.1752, 0.6645], ["O", 0.6927, 0.3898, 0.7711], ["O", 0.4215, 0.1953, 0.1505], ["O", 0.5234, 0.6739, 0.2046], ["Dy", 0.6407, 0.1833, 0.7677], ["O", 0.9723, 0.1906, 0.4249], ["Si", 0.3348, 0.2482, 0.7919], ["O", 0.5249, 0.9082, 0.6279], ["Si", 0.7086, 0.7476, 0.8708], ["O", 0.2994, 0.6631, 0.0887], ["Si", 0.6522, 0.2091, 0.4503], ["O", 0.4763, 0.7286, 0.4237], ["Si", 0.865, 0.7869, 0.5866], ["Si", 0.191, 0.418, 0.6541], ["O", 0.3377, 0.5863, 0.3257], ["O", 0.8358, 0.6997, 0.9139], ["O", 0.8536, 0.256, 0.6719], ["Si", 0.621, 0.5774, 0.1537], ["Dy", 0.9561, 0.3758, 0.4622], ["Si", 0.4174, 0.6987, 0.2975], ["Dy", 0.1453, 0.13, 0.3495], ["O", 0.1513, 0.5461, 0.6901], ["O", 0.5361, 0.1968, 0.3634], ["Si", 0.6606, 0.9112, 0.6594], ["O", 0.413, 0.9238, 0.0636], ["Dy", 0.1113, 0.6813, 0.5201], ["Dy", 0.6388, 0.02, 0.013], ["Si", 0.3671, 0.9459, 0.1979], ["Dy", 0.4045, 0.5712, 0.5195], ["Dy", 0.064, 0.9304, 0.7611], ["O", 0.982, 0.8845, 0.9552], ["O", 0.9244, 0.4249, 0.8059], ["O", 0.7035, 0.8596, 0.7846], ["O", 0.309, 0.4175, 0.5802], ["Dy", 0.4567, 0.7232, 0.0116], ["O", 0.0082, 0.9857, 0.2919], ["O", 0.2624, 0.2832, 0.3862], ["Si", 0.6316, 0.4452, 0.3739], ["Dy", 0.528, 0.4868, 0.8382], ["O", 0.7143, 0.3315, 0.4047], ["O", 0.1162, 0.043, 0.0274], ["O", 0.7453, 0.1369, 0.9185], ["Dy", 0.0359, 0.2541, 0.7796], ["Dy", 0.2553, 0.6967, 0.7859], ["O", 0.7249, 0.8181, 0.5647], ["Dy", 0.405, 0.2689, 0.4985], ["O", 0.0809, 0.7498, 0.7134], ["O", 0.0823, 0.3443, 0.6078], ["Dy", 0.9214, 0.0954, 0.9831], ["O", 0.1294, 0.8054, 0.3772], ["O", 0.2949, 0.1557, 0.8877], ["O", 0.1189, 0.8409, 0.1401], ["O", 0.1062, 0.0977, 0.6295], ["Si", 0.0544, 0.8526, 0.2692], ["Dy", 0.2125, 0.4393, 0.294], ["O", 0.7469, 0.6401, 0.1653], ["O", 0.2568, 0.0315, 0.2128], ["O", 0.6434, 0.1184, 0.181], ["O", 0.2669, 0.9527, 0.689], ["O", 0.8112, 0.9753, 0.1044], ["O", 0.1974, 0.8688, 0.908], ["Dy", 0.9808, 0.6136, 0.8114], ["Dy", 0.8594, 0.616, 0.3204], ["O", 0.9155, 0.7105, 0.4804], ["O", 0.9594, 0.0828, 0.7941], ["O", 0.9382, 0.4523, 0.2794], ["O", 0.5726, 0.5547, 0.025], ["O", 0.4608, 0.3045, 0.8019], ["Dy", 0.8448, 0.796, 0.0774], ["O", 0.4725, 0.0044, 0.2736], ["Dy", 0.3746, 0.9653, 0.8602], ["Dy", 0.8355, 0.0897, 0.2601], ["O", 0.8896, 0.2097, 0.1393], ["Dy", 0.6921, 0.603, 0.6183], ["O", 0.6214, 0.4613, 0.2337], ["Dy", 0.9957, 0.3545, 0.1146], ["O", 0.353, 0.8207, 0.2652], ["O", 0.5058, 0.4267, 0.4316], ["O", 0.345, 0.5489, 0.9059], ["O", 0.7466, 0.1089, 0.4339], ["Si", 0.8216, 0.3874, 0.7154], ["O", 0.6544, 0.8068, 0.9914], ["O", 0.295, 0.7188, 0.5851], ["Si", 0.2415, 0.0708, 0.6157], ["O", 0.226, 0.3409, 0.7752], ["O", 0.8521, 0.6922, 0.6894], ["O", 0.129, 0.2647, 0.2098], ["O", 0.2876, 0.0515, 0.4844], ["Si", 0.2405, 0.5638, 0.0102], ["O", 0.5324, 0.0576, 0.8589], ["O", 0.9357, 0.9055, 0.6077], ["Dy", 0.3848, 0.8721, 0.5144], ["O", 0.8311, 0.467, 0.599], ["O", 0.6411, 0.6424, 0.8116], ["Dy", 0.2378, 0.1812, 0.0751], ["O", 0.9399, 0.7691, 0.2423], ["O", 0.6974, 0.5603, 0.4227], ["O", 0.7183, 0.0379, 0.657], ["Si", 0.1105, 0.9041, 0.0151], ["O", 0.102, 0.5137, 0.4324], ["O", 0.5887, 0.2241, 0.573], ["Si", 0.5154, 0.1365, 0.2337], ["O", 0.5186, 0.5472, 0.6583]]}, "structure_after_r2scan": {"lattice_angstrom": [[11.219, 0.119, -0.043], [0.119, 11.695, 0.019], [-0.043, 0.019, 11.475]], "sites_fractional": [["O", 0.1239, 0.6211, 0.9295], ["O", 0.1782, 0.4668, 0.0933], ["Dy", 0.8859, 0.0941, 0.5859], ["O", 0.0546, 0.2417, 0.9606], ["O", 0.4225, 0.7735, 0.8444], ["O", 0.33, 0.1775, 0.6551], ["O", 0.689, 0.377, 0.7974], ["O", 0.4272, 0.1894, 0.1423], ["O", 0.5296, 0.6676, 0.2133], ["Dy", 0.6376, 0.1846, 0.7756], ["O", 0.9656, 0.1913, 0.4236], ["Si", 0.3327, 0.2438, 0.7864], ["O", 0.5047, 0.9164, 0.6382], ["Si", 0.7078, 0.7452, 0.8692], ["O", 0.2983, 0.662, 0.09], ["Si", 0.6512, 0.2104, 0.4521], ["O", 0.4809, 0.719, 0.4338], ["Si", 0.8558, 0.7996, 0.5794], ["Si", 0.1831, 0.4192, 0.6552], ["O", 0.3281, 0.5913, 0.3298], ["O", 0.842, 0.703, 0.9094], ["O", 0.8476, 0.2605, 0.6741], ["Si", 0.6318, 0.5756, 0.157], ["Dy", 0.9358, 0.3709, 0.4654], ["Si", 0.4204, 0.6938, 0.3047], ["Dy", 0.1408, 0.1389, 0.3387], ["O", 0.1491, 0.5483, 0.6892], ["O", 0.5357, 0.2073, 0.3584], ["Si", 0.6473, 0.9177, 0.6629], ["O", 0.4262, 0.9197, 0.072], ["Dy", 0.1037, 0.6964, 0.5261], ["Dy", 0.6361, 0.0133, 0.0179], ["Si", 0.3751, 0.9462, 0.2033], ["Dy", 0.3941, 0.5698, 0.5242], ["Dy", 0.0655, 0.9304, 0.7621], ["O", 0.9903, 0.8789, 0.957], ["O", 0.9251, 0.4196, 0.8177], ["O", 0.6926, 0.8571, 0.7843], ["O", 0.3023, 0.4169, 0.5789], ["Dy", 0.4588, 0.7283, 0.0206], ["O", 0.0138, 0.9815, 0.288], ["O", 0.242, 0.2974, 0.3884], ["Si", 0.6421, 0.4456, 0.3744], ["Dy", 0.5284, 0.4871, 0.8441], ["O", 0.7229, 0.3281, 0.4092], ["O", 0.1253, 0.0343, 0.0195], ["O", 0.7438, 0.1308, 0.9263], ["Dy", 0.0335, 0.2476, 0.778], ["Dy", 0.2569, 0.6917, 0.7899], ["O", 0.7112, 0.8315, 0.562], ["Dy", 0.3987, 0.2761, 0.4909], ["O", 0.0791, 0.7519, 0.7161], ["O", 0.0695, 0.3534, 0.6064], ["Dy", 0.9244, 0.0847, 0.9858], ["O", 0.1482, 0.8165, 0.3843], ["O", 0.2908, 0.1451, 0.8726], ["O", 0.1428, 0.8435, 0.1414], ["O", 0.1003, 0.1097, 0.6299], ["Si", 0.0717, 0.8532, 0.2685], ["Dy", 0.1816, 0.4484, 0.2918], ["O", 0.7621, 0.6333, 0.1697], ["O", 0.2611, 0.0319, 0.213], ["O", 0.6508, 0.1152, 0.1837], ["O", 0.259, 0.9554, 0.6728], ["O", 0.8137, 0.9659, 0.1066], ["O", 0.2109, 0.8641, 0.902], ["Dy", 0.9761, 0.6105, 0.8019], ["Dy", 0.8917, 0.6106, 0.3229], ["O", 0.9082, 0.7357, 0.4669], ["O", 0.9528, 0.0797, 0.7926], ["O", 0.9625, 0.4357, 0.2756], ["O", 0.5794, 0.5604, 0.0274], ["O", 0.458, 0.3026, 0.8047], ["Dy", 0.854, 0.7898, 0.0775], ["O", 0.4787, 0.0085, 0.2815], ["Dy", 0.3865, 0.9533, 0.8283], ["Dy", 0.8372, 0.0816, 0.2631], ["O", 0.8983, 0.1973, 0.1422], ["Dy", 0.683, 0.6147, 0.6099], ["O", 0.6305, 0.4574, 0.2332], ["Dy", 0.9928, 0.3458, 0.1025], ["O", 0.3659, 0.8232, 0.2757], ["O", 0.5136, 0.4354, 0.4347], ["O", 0.3381, 0.5434, 0.9082], ["O", 0.7425, 0.1056, 0.437], ["Si", 0.8142, 0.3869, 0.731], ["O", 0.6567, 0.8021, 0.9926], ["O", 0.2927, 0.7229, 0.5888], ["Si", 0.2369, 0.0779, 0.6063], ["O", 0.2205, 0.3383, 0.7728], ["O", 0.8503, 0.6992, 0.6762], ["O", 0.1378, 0.2634, 0.1942], ["O", 0.2813, 0.0603, 0.474], ["Si", 0.2331, 0.5673, 0.012], ["O", 0.5317, 0.0557, 0.8606], ["O", 0.9331, 0.9108, 0.6079], ["Dy", 0.37, 0.8698, 0.5028], ["O", 0.8147, 0.4729, 0.6202], ["O", 0.6493, 0.6371, 0.808], ["Dy", 0.2429, 0.1706, 0.0645], ["O", 0.966, 0.7602, 0.2368], ["O", 0.7233, 0.551, 0.419], ["O", 0.7091, 0.0399, 0.6623], ["Si", 0.1244, 0.8976, 0.0125], ["O", 0.0675, 0.5411, 0.4322], ["O", 0.5845, 0.2287, 0.5731], ["Si", 0.5197, 0.1362, 0.2342], ["O", 0.5138, 0.5462, 0.6632]]}, "run_times": ["r²SCAN and HSE06 on the channel's crystal in our DFT code (8 atoms): 227 s on 16 vCPUs (AMD EPYC).", "melt, quench and vibrations of the glass with PET-MAD, 6 runs (108 atoms): 1,056 to 2,107 s each on 4 vCPUs (AMD EPYC, Intel Xeon).", "r²SCAN relaxation of the glass in our DFT code, 6 runs (108 atoms): 201 to 553 s each on 16 vCPUs (AMD EPYC, Intel Xeon).", "levels of the glass in our DFT code, once with HSE06 and twice with dielectric-dependent PBE0, 6 runs (108 atoms): 202 to 467 s each on 16 vCPUs (AMD EPYC, Intel Xeon).", "melt and quench of the insulator on the channel with PET-MAD, 10 runs (231 atoms): 1,111 to 1,419 s each on 16 vCPUs (AMD EPYC, Intel Xeon).", "r²SCAN relaxation of the stack in our DFT code, 10 runs (231 atoms): 155 to 488 s each on 16 vCPUs (AMD EPYC, Intel Xeon)."]}